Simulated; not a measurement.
{"formula": "Na2O2", "space_group": "P-62m", "property": "band gap under pressure", "method": {"name": "r²SCAN, from cells of slightly less and more volume with the shape and atoms relaxed, at 0 K", "program": "dft", "known_error": "In our tests of r²SCAN on nine mostly stiff crystals without moments, the gap's dE/d ln V was on average 1.0 eV from the measured one and its dE/dP 7 meV per GPa, though a soft crystal's error per GPa can be many times that."}, "notes": ["The remaining notes are on the crystal's structure and ground state.", "The gap in r²SCAN is typically 20 to 30% too narrow, by our tests."], "structure": {"cell": {"a": 6.156, "c": 4.435}, "sites": [["Na", "3f", 0.2999, 0, 0], ["Na", "3g", 0.6343, 0, 0.5], ["O", "2e", 0, 0, 0.3289], ["O", "4h", "1/3", "2/3", 0.1732]], "relaxed_in": "r²SCAN", "starting_structure": "a measured one from the Crystallography Open Database"}, "values": {"gap_slope_with_pressure_meV_per_GPa": 34.3, "gap_slope_with_log_volume_eV": -1.97, "least_direct_gap_slope_with_log_volume_eV": -2.73, "hydrostatic_bulk_modulus_GPa": 57.4}, "ground_state": {"method": "r²SCAN", "program": "dft", "energy_above_hull_meV_per_atom": 0, "band_gap_eV": 2.5, "magnetic_order": "none"}, "notes_on_the_results": {"notes": ["With 2% less and more volume (steps of 0.02 in ln V), and the shape and atoms relaxed, the pressure changes by +1.21 and −1.09 GPa, which is a bulk modulus of 57.4 GPa. Each 1% of volume changes a by 0.33% and c by 0.35%.", "The r²SCAN gap changes by +39 meV when squeezed and by −39 meV when stretched, so dE/d ln V is −1.97 eV and dE/dP is 34.3 meV per GPa.", "The least direct gap changes by +55 meV when squeezed and by −54 meV when stretched, so its dE/d ln V is −2.73 eV and its dE/dP is 47.5 meV per GPa."]}, "run_times": {"this_property": ["r²SCAN relaxation in a fixed cell, 5 runs (12 atoms, 324 k-points): from 6 s (1 step) to 12 s (4 steps) on 16 vCPUs (AMD EPYC), summing to 43 s.", "r²SCAN single point with band energies, 3 runs (12 atoms, 80 k-points, bands at 45 k-points): 11 s each on 4 vCPUs (AMD EPYC), summing to 33 s.", "Together these used 14 vCPU-minutes."]}}